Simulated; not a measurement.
{"formula": "Pd2GaAs", "space_group": "P2_1/c", "property": "electric field gradients and quadrupole couplings", "method": {"name": "r²SCAN", "program": "dft", "known_error": "In our tests on 74 crystals, 83 quadrupole couplings of various elements lay typically 10% from the measured ones, and within 25% four times in five, though small ones can be far off."}, "notes": ["The gradients are for atoms at rest. Vzz is the tensor's principal value of largest size. A coupling is the size of eQVzz/h, for the isotope's tabulated quadrupole moment Q (Stone, IAEA, INDC(NDS)-0833, 2021). A site's number counts its element's sites in the structure's order."], "caution": "Some of these results are doubtful; see the notes after them.", "values": {"sites": {"Pd1": {"Vzz_1e21_V_per_m2": null}, "Pd2": {"Vzz_1e21_V_per_m2": null}, "Ga": {"Vzz_1e21_V_per_m2": -4.46, "asymmetry": 0.7, "isotope": "69Ga", "quadrupole_coupling_size_MHz": 18.4, "highest_NQR_line_MHz": 9.95}, "As": {"Vzz_1e21_V_per_m2": -7.42, "asymmetry": 0.12, "Vzz_axis": "towards a neighbouring Pd", "isotope": "75As", "quadrupole_coupling_size_MHz": 55.8, "highest_NQR_line_MHz": 28.0}}}, "structure": {"cell": {"a": 7.223, "b": 6.247, "c": 5.773, "beta": 90.01}, "sites": [["Pd", "4e", 0.1201, 0.1946, 0.0032], ["Pd", "4e", 0.3749, 0.6888, 0.4942], ["Ga", "4e", 0.377, 0.0866, 0.3107], ["As", "4e", 0.1364, 0.5736, 0.1855]], "relaxed_in": "r²SCAN", "starting_structure": "a calculated one from the Alexandria database"}, "ground_state": {"method": "r²SCAN", "program": "dft", "energy_above_hull_meV_per_atom": 42, "magnetic_order": "none"}, "notes_on_the_results": {"notes": ["In 10²¹ V/m², Vzz comes out as +2.43 (asymmetry 0.04) at Pd1 and +2.91 (asymmetry 0.33) at Pd2. That isn't given as a value, since it's what is left of large parts that cancel, on which our codes have disagreed.", "Among the atoms of As, Vzz lies along 2 different directions.", "By Löwdin's projections, As's p orbital along the axis of Vzz holds 1.21 electrons, and the two across it 1.11 each on average. These counts move charge from anions to cations, so they compare only between sites with like neighbours, and to about 0.03 electron. In our tests an imbalance of under 0.2 electron followed the gradient poorly.", "At Ga, a coarser mesh of k-points may change the gradient by up to a quarter, or by 0.04 × 10²¹ V/m² where it is small."]}, "run_times": {"this_property": ["r²SCAN single point with electric field gradients, 2 runs (16 atoms): 30 s (360 k-points) and 70 s (700 k-points) on 16 vCPUs (Intel Xeon).", "r²SCAN single point (16 atoms, 360 k-points): 64 s on 16 vCPUs (Intel Xeon).", "Together these used 44 vCPU-minutes."]}}